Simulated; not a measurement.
{"material": "amorphous Ta₀.₆Hf₀.₄O₂.₃ on monolayer WS₂", "family": "amorphous insulators on monolayer channels", "design": {"channel": "WS2", "host": "Ta", "guest": "Hf", "share": 0.4, "nitrogen": 0}, "what": "one periodic stack of amorphous Ta₀.₆Hf₀.₄O₂.₃ and monolayer WS₂, with two interfaces", "formula": "Hf13Ta20W12H8O80S24", "method": "A stack is periodic, with one perfect trigonal prismatic sheet of 12 formula units between the two faces of a film of the insulator. The film was melted and quenched alone by the learned potential PET-MAD, with every mass set to 25 u, and four hydrogens on each face, which extra anions balance (two H₂O in an oxide). Restraints kept it within 21 Å, the anions apart, and each hydrogen on an anion near its face. That potential, with D3's dispersion, laid the sheet on the film and set the stack's height. Then r²SCAN+rVV10 relaxed its atoms for up to about eight steps at Γ, and r²SCAN at one other k-point lined up the sheet and the film's middle by the potentials at their atoms. The insulator's edges are medians over 6 cells of the glass alone, which PET-MAD quenched and r²SCAN relaxed. They are from PBE0 with 1/ε∞ of exact exchange, in one snapshot of PET-MAD's zero-point and 300 K vibrations. The sheet is cut from the 2H crystal, as r²SCAN+rVV10 relaxes that. Its edges are the free sheet's in HSE06, each moved as spin–orbit coupling moves r²SCAN's. The code is our DFT code, but for the crystal, the spin–orbit shifts and the glass's ε∞, which are VASP's.", "check_against_measurements": {"summary": "This method failed its check, against 20 barriers for holes by photoemission on MoS₂ and WS₂ of one or more layers. A change of insulator was 1.31 eV off (root mean square), where 0.5 was allowed and predicting no change gives 1.28. The values were 1.0 eV off, and the worst, one each of TiO₂ and ZnO, 2.5 eV. Three changes of channel on silica were 0.95 eV off, against 0.57. Six conduction edges by internal photoemission were from 0.4 eV too low to 1.4 eV too high. These figures are from before hydrogen was tethered to the anions in the melt. The channel's gap, which the barrier for electrons subtracts, is unchecked, as are the density, the permittivity and the bonds.", "properties": {}}, "caveats": ["The barriers rest on the dipoles of the film's faces, which the potential and the assumed amount of hydrogen set, and the standard errors leave that out. The potential feels no long-range field, and nothing keeps a film unpolarised. So a stack's barriers are for the film's middle, between faces whose own can differ by 2 eV. An insulator that is grown on a sheet may meet it quite differently, and its screening of the sheet's gap isn't included.", "A stack has a gap if r²SCAN gives it over 0.3 eV at its one k-point. The others are averaged in, and the mean is unsound if they are the majority.", "By our own rule, a cell is partly crystallised if its cations' strongest Bragg peak is over half a perfect crystal's. Glassy ones have 0.15 to 0.4 of it, and some lie between.", "The hybrid's gaps of these glasses can miss those of real films by about 2 eV either way. Silica's is 9.9 eV against a measured 8.9 (Afanas'ev and Stesmans, 2000).", "The quick quench leaves defects in some films, such as molecules of water, or silicon with under four anions."], "this_stack": {"electron_barrier_ev": 1.162, "hole_barrier_ev": 2.379, "r2scan_gap_at_one_k_point_ev": 2.495}, "mean_of_all_stacks": {"electron_barrier_ev": 1.111, "hole_barrier_ev": 2.431, "percent_with_a_gap": 100.0}, "partly_crystallised": false, "strongest_bragg_peak_of_the_cations": 0.306, "closest_pair_across_without_hydrogen": {"atoms": "S–O", "angstrom": 2.94}, "hydrogens_on_no_anion": 0, "oxygens_with_two_or_more_hydrogens": 0, "quench_ps": 14.1, "structure_from_learned_potential": {"lattice_angstrom": [[10.97, 0.0, 0.0], [-5.485, 9.5, 0.0], [0.0, 0.0, 26.581]], "sites_fractional": [["W", 0.1741, 0.6697, 0.063], ["S", 0.8398, 0.3361, 0.0045], ["S", 0.8419, 0.337, 0.122], ["W", 0.3409, 0.0037, 0.0634], ["S", 0.0074, 0.6699, 0.0046], ["S", 0.0073, 0.67, 0.1215], ["W", 0.1735, 0.1693, 0.0635], ["S", 0.8402, 0.8361, 0.0047], ["S", 0.8404, 0.8365, 0.1223], ["W", 0.3407, 0.5028, 0.063], ["S", 0.0072, 0.1689, 0.0045], ["S", 0.0072, 0.1703, 0.1222], ["W", 0.5068, 0.8363, 0.0633], ["S", 0.1744, 0.5034, 0.0041], ["S", 0.174, 0.5023, 0.121], ["W", 0.5075, 0.3369, 0.0641], ["S", 0.1743, 0.003, 0.0047], ["S", 0.1741, 0.003, 0.1222], ["W", 0.6739, 0.6696, 0.0636], ["S", 0.341, 0.3359, 0.0049], ["S", 0.3398, 0.3368, 0.1223], ["W", 0.8412, 0.0031, 0.0635], ["S", 0.5074, 0.6702, 0.0046], ["S", 0.5061, 0.6698, 0.122], ["W", 0.6743, 0.1708, 0.0637], ["S", 0.3407, 0.8371, 0.0046], ["S", 0.3406, 0.8368, 0.1217], ["W", 0.8402, 0.5027, 0.0634], ["S", 0.5076, 0.1713, 0.0055], ["S", 0.5075, 0.1696, 0.1227], ["W", 0.007, 0.8368, 0.0634], ["S", 0.6734, 0.5027, 0.0049], ["S", 0.6748, 0.5037, 0.1226], ["W", 0.007, 0.3358, 0.0629], ["S", 0.6742, 0.0036, 0.0053], ["S", 0.6735, 0.0033, 0.1221], ["O", 0.989, 0.1011, 0.7517], ["Hf", 0.2639, 0.0905, 0.6746], ["O", 0.7736, 0.3181, 0.2422], ["O", 0.1306, 0.3361, 0.365], ["O", 0.2833, 0.6736, 0.3639], ["O", 0.512, 0.1011, 0.3515], ["Ta", 0.4652, 0.9989, 0.8423], ["O", 0.5259, 0.038, 0.9096], ["O", 0.0779, 0.3583, 0.6189], ["O", 0.1206, 0.4163, 0.7298], ["Ta", 0.1813, 0.9625, 0.4288], ["O", 0.082, 0.9296, 0.7132], ["Ta", 0.7307, 0.6804, 0.4847], ["O", 0.8605, 0.2733, 0.5679], ["O", 0.8082, 0.3261, 0.356], ["O", 0.5869, 0.7287, 0.518], ["O", 0.0365, 0.6502, 0.756], ["Ta", 0.3737, 0.8216, 0.6699], ["O", 0.2999, 0.1291, 0.3905], ["Ta", 0.9154, 0.9039, 0.7531], ["O", 0.3029, 0.9377, 0.6511], ["O", 0.8372, 0.7504, 0.5479], ["Ta", 0.5198, 0.3589, 0.6135], ["O", 0.4581, 0.2667, 0.6808], ["O", 0.5774, 0.8612, 0.3718], ["O", 0.9975, 0.859, 0.8034], ["O", 0.3811, 0.8603, 0.2883], ["Hf", 0.2149, 0.6752, 0.438], ["O", 0.4859, 0.8378, 0.8332], ["O", 0.1803, 0.9004, 0.5572], ["Ta", 0.792, 0.1451, 0.5018], ["O", 0.0956, 0.78, 0.2989], ["Hf", 0.009, 0.7121, 0.538], ["O", 0.5042, 0.4599, 0.5582], ["O", 0.2734, 0.9152, 0.8354], ["O", 0.2675, 0.4916, 0.5455], ["O", 0.1855, 0.6496, 0.2124], ["O", 0.5934, 0.3463, 0.3058], ["O", 0.0303, 0.5099, 0.425], ["Hf", 0.9657, 0.2933, 0.3262], ["O", 0.7525, 0.2684, 0.4703], ["O", 0.9107, 0.42, 0.6785], ["O", 0.814, 0.0125, 0.561], ["Ta", 0.6248, 0.8604, 0.5692], ["O", 0.8372, 0.1312, 0.6527], ["Hf", 0.3132, 0.4962, 0.3671], ["O", 0.0113, 0.4155, 0.8169], ["O", 0.3067, 0.8828, 0.4044], ["Hf", 0.2199, 0.1106, 0.5307], ["Ta", 0.4818, 0.2707, 0.3667], ["O", 0.5671, 0.0495, 0.7785], ["O", 0.8081, 0.8286, 0.3325], ["O", 0.7432, 0.8983, 0.779], ["Ta", 0.2142, 0.4358, 0.6709], ["Hf", 0.828, 0.7291, 0.6304], ["O", 0.3491, 0.0592, 0.4881], ["O", 0.2646, 0.6247, 0.6564], ["O", 0.4308, 0.4122, 0.3585], ["O", 0.5593, 0.8978, 0.6934], ["O", 0.0554, 0.5546, 0.5325], ["O", 0.3343, 0.0725, 0.7438], ["O", 0.8447, 0.5785, 0.3661], ["O", 0.7765, 0.0251, 0.4485], ["Hf", 0.5754, 0.5626, 0.716], ["O", 0.5145, 0.203, 0.8285], ["Ta", 0.4388, 0.9113, 0.3527], ["O", 0.642, 0.1896, 0.6867], ["O", 0.7991, 0.8057, 0.4332], ["O", 0.7725, 0.3644, 0.7656], ["Hf", 0.38, 0.9324, 0.5348], ["O", 0.6517, 0.3089, 0.5978], ["O", 0.0037, 0.49, 0.2991], ["O", 0.7894, 0.7393, 0.7102], ["O", 0.3427, 0.7732, 0.4975], ["O", 0.998, 0.2769, 0.4904], ["O", 0.8341, 0.5823, 0.4801], ["O", 0.0416, 0.8802, 0.3799], ["O", 0.0938, 0.1809, 0.5612], ["O", 0.6629, 0.7753, 0.6206], ["O", 0.399, 0.4668, 0.6698], ["O", 0.3212, 0.8088, 0.7392], ["Ta", 0.397, 0.4799, 0.5], ["O", 0.5998, 0.0224, 0.5297], ["Ta", 0.9837, 0.1173, 0.6194], ["Ta", 0.9621, 0.4577, 0.7532], ["O", 0.5631, 0.5383, 0.4581], ["Ta", 0.7678, 0.9278, 0.385], ["O", 0.561, 0.4231, 0.7614], ["O", 0.3401, 0.1813, 0.5975], ["O", 0.9639, 0.9439, 0.6312], ["O", 0.3193, 0.5447, 0.4434], ["O", 0.6597, 0.53, 0.6492], ["O", 0.6068, 0.3472, 0.4162], ["O", 0.1104, 0.7773, 0.4653], ["O", 0.8584, 0.0927, 0.3503], ["Ta", 0.7884, 0.4342, 0.2971], ["Hf", 0.175, 0.8626, 0.7674], ["Hf", 0.558, 0.2379, 0.748], ["O", 0.1485, 0.2044, 0.6676], ["O", 0.3066, 0.2926, 0.4893], ["O", 0.4934, 0.6665, 0.7507], ["Ta", 0.9249, 0.7448, 0.3288], ["O", 0.0833, 0.0093, 0.4753], ["O", 0.9572, 0.6658, 0.6103], ["Hf", 0.1919, 0.668, 0.2851], ["Ta", 0.066, 0.3951, 0.5457], ["Ta", 0.5612, 0.858, 0.7654], ["O", 0.829, 0.6123, 0.2721], ["O", 0.9817, 0.2431, 0.2556], ["O", 0.454, 0.8503, 0.5971], ["O", 0.3036, 0.5473, 0.2899], ["Hf", 0.8267, 0.4366, 0.4247], ["Ta", 0.7838, 0.2715, 0.6406], ["H", 0.115, 0.6535, 0.192], ["H", 0.8455, 0.2956, 0.2323], ["H", 0.3225, 0.5038, 0.262], ["H", 0.0492, 0.3044, 0.2312], ["H", 0.5908, 0.0237, 0.9299], ["H", 0.5023, 0.2686, 0.8487], ["H", 0.0646, 0.1662, 0.7301], ["H", 0.09, 0.4013, 0.8218]]}, "structure_after_r2scan": {"lattice_angstrom": [[10.97, 0.0, 0.0], [-5.485, 9.5, 0.0], [0.0, 0.0, 26.581]], "sites_fractional": [["W", 0.1804, 0.6757, 0.0618], ["S", 0.8459, 0.3422, 0.0027], ["S", 0.8478, 0.343, 0.1209], ["W", 0.3469, 0.0094, 0.0621], ["S", 0.0132, 0.6759, 0.0029], ["S", 0.0125, 0.676, 0.1201], ["W", 0.1802, 0.1759, 0.0619], ["S", 0.8466, 0.8426, 0.0029], ["S", 0.847, 0.8428, 0.1212], ["W", 0.3467, 0.5091, 0.0616], ["S", 0.0136, 0.1753, 0.0028], ["S", 0.0137, 0.1764, 0.121], ["W", 0.5128, 0.8424, 0.062], ["S", 0.1802, 0.5093, 0.0024], ["S", 0.18, 0.5077, 0.1202], ["W", 0.5135, 0.3432, 0.0626], ["S", 0.1806, 0.0095, 0.0028], ["S", 0.1801, 0.0093, 0.121], ["W", 0.6803, 0.6762, 0.0621], ["S", 0.3473, 0.3424, 0.003], ["S", 0.3461, 0.3429, 0.1212], ["W", 0.8474, 0.0093, 0.0621], ["S", 0.5138, 0.6763, 0.0029], ["S", 0.5128, 0.6757, 0.121], ["W", 0.68, 0.1766, 0.0623], ["S", 0.3463, 0.8424, 0.0029], ["S", 0.3467, 0.8426, 0.1209], ["W", 0.8461, 0.5087, 0.0618], ["S", 0.5134, 0.1777, 0.0037], ["S", 0.5132, 0.1759, 0.1216], ["W", 0.0134, 0.8433, 0.0618], ["S", 0.6794, 0.5092, 0.0031], ["S", 0.6806, 0.5098, 0.1214], ["W", 0.0134, 0.3423, 0.0614], ["S", 0.6807, 0.0097, 0.0037], ["S", 0.68, 0.0092, 0.1211], ["O", 0.9919, 0.0996, 0.752], ["Hf", 0.2599, 0.0882, 0.6746], ["O", 0.7835, 0.3176, 0.2442], ["O", 0.1347, 0.3405, 0.3652], ["O", 0.2838, 0.676, 0.3648], ["O", 0.5087, 0.0992, 0.3526], ["Ta", 0.4628, 0.9987, 0.8421], ["O", 0.5237, 0.0342, 0.9091], ["O", 0.0747, 0.3584, 0.6194], ["O", 0.1166, 0.4133, 0.7295], ["Ta", 0.1789, 0.9612, 0.4288], ["O", 0.0787, 0.9242, 0.713], ["Ta", 0.7275, 0.6765, 0.4855], ["O", 0.8585, 0.27, 0.5686], ["O", 0.8079, 0.3229, 0.3576], ["O", 0.5848, 0.7258, 0.5189], ["O", 0.0336, 0.6474, 0.7579], ["Ta", 0.3698, 0.8193, 0.6701], ["O", 0.2985, 0.1289, 0.3916], ["Ta", 0.9137, 0.9022, 0.7531], ["O", 0.3025, 0.9382, 0.6509], ["O", 0.8343, 0.7468, 0.5489], ["Ta", 0.5162, 0.3573, 0.6138], ["O", 0.4552, 0.2627, 0.6806], ["O", 0.5789, 0.8626, 0.3715], ["O", 0.9941, 0.8572, 0.8038], ["O", 0.3789, 0.8596, 0.2889], ["Hf", 0.2147, 0.6754, 0.4387], ["O", 0.4823, 0.8362, 0.8321], ["O", 0.1762, 0.8996, 0.5578], ["Ta", 0.7891, 0.1427, 0.5023], ["O", 0.0944, 0.7806, 0.2998], ["Hf", 0.0063, 0.71, 0.5381], ["O", 0.5011, 0.4571, 0.5579], ["O", 0.2706, 0.9135, 0.8358], ["O", 0.2655, 0.4901, 0.5455], ["O", 0.1781, 0.6546, 0.2127], ["O", 0.596, 0.3438, 0.3066], ["O", 0.0298, 0.5092, 0.4267], ["Hf", 0.9666, 0.292, 0.3283], ["O", 0.75, 0.2661, 0.4708], ["O", 0.9075, 0.4216, 0.6789], ["O", 0.8119, 0.01, 0.5623], ["Ta", 0.6211, 0.8575, 0.57], ["O", 0.8349, 0.1317, 0.6539], ["Hf", 0.3166, 0.4998, 0.3662], ["O", 0.0052, 0.4079, 0.8174], ["O", 0.3043, 0.8832, 0.4051], ["Hf", 0.2165, 0.1086, 0.5308], ["Ta", 0.4813, 0.2696, 0.3669], ["O", 0.5641, 0.0481, 0.7783], ["O", 0.8054, 0.8272, 0.3323], ["O", 0.7404, 0.8973, 0.7778], ["Ta", 0.212, 0.4316, 0.671], ["Hf", 0.8274, 0.728, 0.6307], ["O", 0.3475, 0.0595, 0.4897], ["O", 0.2646, 0.6216, 0.6569], ["O", 0.4302, 0.4114, 0.3576], ["O", 0.5554, 0.898, 0.6932], ["O", 0.0523, 0.5519, 0.5333], ["O", 0.3303, 0.0704, 0.7439], ["O", 0.8458, 0.5771, 0.3665], ["O", 0.77, 0.0184, 0.4504], ["Hf", 0.5746, 0.5629, 0.7151], ["O", 0.5111, 0.2023, 0.8283], ["Ta", 0.4367, 0.909, 0.3532], ["O", 0.6395, 0.1891, 0.6867], ["O", 0.7968, 0.8015, 0.4339], ["O", 0.7697, 0.3613, 0.7657], ["Hf", 0.3773, 0.932, 0.5363], ["O", 0.6485, 0.3073, 0.5979], ["O", 0.0051, 0.4912, 0.3025], ["O", 0.7883, 0.7375, 0.7102], ["O", 0.3416, 0.7741, 0.4985], ["O", 0.9943, 0.2733, 0.4908], ["O", 0.8327, 0.58, 0.4807], ["O", 0.0382, 0.8791, 0.3806], ["O", 0.0921, 0.1832, 0.5617], ["O", 0.6596, 0.7729, 0.6215], ["O", 0.3979, 0.4627, 0.669], ["O", 0.317, 0.8062, 0.7393], ["Ta", 0.3939, 0.4778, 0.4996], ["O", 0.5977, 0.0214, 0.5314], ["Ta", 0.9774, 0.1157, 0.6187], ["Ta", 0.9594, 0.4554, 0.7539], ["O", 0.5608, 0.535, 0.4583], ["Ta", 0.7679, 0.9252, 0.386], ["O", 0.5604, 0.4235, 0.7601], ["O", 0.3356, 0.1796, 0.5979], ["O", 0.9616, 0.9443, 0.632], ["O", 0.3201, 0.5454, 0.443], ["O", 0.659, 0.5285, 0.6489], ["O", 0.6056, 0.3475, 0.4165], ["O", 0.1099, 0.7768, 0.4664], ["O", 0.8696, 0.0939, 0.3551], ["Ta", 0.7915, 0.4331, 0.2978], ["Hf", 0.1718, 0.8604, 0.7683], ["Hf", 0.5544, 0.2368, 0.7479], ["O", 0.1455, 0.2041, 0.6676], ["O", 0.3025, 0.2909, 0.489], ["O", 0.4897, 0.665, 0.7493], ["Ta", 0.9222, 0.7425, 0.3287], ["O", 0.0803, 0.007, 0.4761], ["O", 0.9582, 0.667, 0.6111], ["Hf", 0.19, 0.6687, 0.2847], ["Ta", 0.064, 0.3926, 0.546], ["Ta", 0.5574, 0.8556, 0.7652], ["O", 0.828, 0.61, 0.2725], ["O", 0.9792, 0.2435, 0.2577], ["O", 0.4506, 0.8472, 0.5979], ["O", 0.3059, 0.5528, 0.2898], ["Hf", 0.8257, 0.4345, 0.4252], ["Ta", 0.7817, 0.2722, 0.641], ["H", 0.1122, 0.6627, 0.191], ["H", 0.857, 0.2984, 0.2322], ["H", 0.3144, 0.5048, 0.2609], ["H", 0.0324, 0.2096, 0.2397], ["H", 0.6045, 0.0436, 0.9271], ["H", 0.5048, 0.2693, 0.8497], ["H", 0.0596, 0.1639, 0.7277], ["H", 0.0824, 0.3917, 0.8228]]}, "definitions": "The barrier for holes is the channel's valence edge less the insulator's, and that for electrons is the insulator's conduction edge less the channel's. By our own rule, the glass's valence edge passes over one filled level for every 20 anions, which in oxides usually puts it 0.2 to 0.7 eV under the highest, and with nitrogen can put it further. Its conduction edge passes over up to as many empty levels that are spread over fewer than ten atoms.", "run_times": ["r²SCAN and HSE06 on the channel in our DFT code, 2 runs (3 to 12 atoms): 22 to 28 s each on 16 vCPUs (AMD EPYC, Intel Xeon).", "melt, quench and vibrations of the glass with PET-MAD, 6 runs (99 atoms): 2,014 to 2,420 s each on 4 vCPUs (AMD EPYC).", "r²SCAN relaxation of the glass in our DFT code, 6 runs (99 atoms): 110 to 450 s each on 16 vCPUs (AMD EPYC, Intel Xeon).", "levels of the glass in our DFT code, once with HSE06 and twice with dielectric-dependent PBE0, 6 runs (99 atoms): 310 to 580 s each on 16 vCPUs (AMD EPYC, Intel Xeon).", "melt and quench of the film with PET-MAD, 16 runs (121 atoms): 1,759 to 2,041 s each on 4 vCPUs (AMD EPYC).", "relaxation of the sheet on the film with PET-MAD and D3, 16 runs (157 atoms): 430 to 992 s each on 4 vCPUs (AMD EPYC).", "r²SCAN+rVV10 relaxation of the stack in our DFT code, 16 runs (157 atoms): 80 to 158 s each on 16 vCPUs (AMD EPYC, Intel Xeon)."]}